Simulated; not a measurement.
{"formula": "CsCaCl3", "space_group": "Pm-3m", "property": "the gap's shift by zero-point motion and by warming, and its slope", "method": {"name": "the gap with temperature, starting from the crystal as relaxed in r²SCAN+rVV10", "program": "VASP 6.6.1; our DFT code; the learned potential PET-OMAD; the learned potential PET-MAD", "settings": {"functional": "r2SCAN"}, "run_in": "r²SCAN", "in_general": "Second-order perturbation theory (Allen, Heine and Cardona, non-adiabatic) shifts the ground state's band edges by PBEsol's or r²SCAN's harmonic phonons, corrected for long polar waves. Thermal expansion comes from a learned potential, which relaxes the crystal itself, and its effect from the ground state's method. Anharmonicity, spin–orbit coupling and excitons are omitted. PBE's zero-point shifts mostly lie within 25% of measured ones (Miglio and others, 2020), and slopes are usually too gentle. A run that names no functional takes r²SCAN where the tool allows that for the crystal, and otherwise PBEsol. In our tests on 15 crystals, r²SCAN's zero-point shifts were 40% over measured ones at the median. PBEsol's shifts are ABINIT's or Quantum ESPRESSO 7.5's, with our own pseudopotentials. r²SCAN's are VASP's, from displaced supercells. Our scripts join the sums and work out α, the expansion, supercells' force constants and, outside ABINIT, the longest waves."}, "values": {"zero-point_shift_of_the_gap_with_r²SCAN's_phonons_in_meV": null, "shift_of_the_gap_at_300_K_from_the_static_crystal's_with_r²SCAN's_phonons_in_meV": null, "change_of_the_gap_with_temperature_near_300_K_with_r²SCAN's_phonons_in_meV/K": null, "change_of_the_gap_with_temperature_near_300_K_at_a_fixed_lattice_with_r²SCAN's_phonons_in_meV/K": null, "zero-point_shift_of_the_gap_at_a_fixed_lattice_with_r²SCAN's_phonons_in_meV": null, "shift_of_the_gap_at_300_K_at_a_fixed_lattice_with_r²SCAN's_phonons_in_meV": null, "band_gap_at_300_K_with_r²SCAN's_phonons_in_eV": null, "Fröhlich_coupling_α_of_the_more_strongly_coupled_carrier_with_r²SCAN's_phonons": null}, "structure": {"cell": {"a": 5.367}, "sites": [["Cs", "1a", 0, 0, 0], ["Ca", "1b", 0.5, 0.5, 0.5], ["Cl", "3c", 0, 0.5, 0.5]], "relaxed_in": "r²SCAN+rVV10", "starting_structure": "the ideal cubic perovskite, at the Materials Project's calculated volume"}, "notes_on_the_results": {"notes": ["The gap with temperature, by the non-adiabatic theory of Allen, Heine and Cardona in VASP, with r²SCAN's electrons and harmonic phonons in the ground state's own cell: no result. In r²SCAN it has an imaginary phonon, of 1i meV, away from Γ, so there are no harmonic vibrations to average over. So soft a mode depends on the functional and the meshes, and needn't mean that the crystal distorts. That phonon's wave vector is (0.5, 0.5, 0.5), in the reciprocal axes of the printed cell."]}, "run_times": {"this_calculation": ["Our DFT code, r²SCAN single point (5 atoms, 54 k-points): 7 s on 4 vCPUs (Intel Xeon).", "Our DFT code, r²SCAN DFPT permittivity and Born charges with their ground state (5 atoms, 54 k-points, further k-points of its own for the field's response): 21 s on 4 vCPUs (Intel Xeon).", "The learned potential PET-OMAD, relaxation, and quasi-harmonic phonons in supercells (5-atom unit cell): 41 s on 4 vCPUs (AMD EPYC).", "The learned potential PET-MAD, relaxation, and quasi-harmonic phonons in supercells (5-atom unit cell): 34 s on 4 vCPUs (AMD EPYC)."]}}